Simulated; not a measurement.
{"formula": "Tl2Cu2SnS4", "space_group": "Ibam", "property": "formation and cohesive energy", "units": {"formation energy": "eV per atom", "cohesive energy": "eV per atom"}, "notes": ["The measured volume is a single paper's, mostly at room temperature, and other papers' can differ from it by 1 or 2%.", "These energies are for 0 K, without zero-point motion, and without spin–orbit coupling unless their method names it.", "The starting structure is a measured one from the Crystallography Open Database, with 18 atoms in the primitive cell.", "A method without structure_from relaxed the crystal itself. Its time sums all of its runs on this crystal, with any search of magnetic orders. A method with structure_from starts from that ground state, whose runs its time leaves out, and so does one with relaxed_again_from, which then relaxes the crystal by its own method. Runs on elements and free atoms, which many crystals share, are mostly left out too. Machines differ, so like runs' times can differ severalfold. K-points are counted before symmetry."], "calculated": {"the local density approximation": [{"method": "LDA", "program": "our DFT code", "notes": ["Its PAW files were made for PBE, and in tests two programs' LDA formation energies typically differed by 0.01 eV per atom, and by 0.02 in oxides."], "values": {"formation energy": -0.311}, "volume_above_measured_percent": -7.0, "vCPU_hours": 0.52, "longest_run": "Our DFT code, LDA single point (18 atoms, 96 k-points, spin-polarised, light settings): 32 s on 4 vCPUs (Intel Xeon)"}], "GGAs": [{"method": "BLYP", "program": "our DFT code", "values": {"formation energy": -0.342}, "volume_above_measured_percent": 15.7, "vCPU_hours": 0.22, "longest_run": "Our DFT code, BLYP single point (18 atoms, 96 k-points): 30 s on 4 vCPUs (Intel Xeon)"}, {"method": "PBE", "program": "VASP 6.6.1", "values": {"formation energy": -0.317}, "volume_above_measured_percent": 5.4}, {"method": "PBE", "program": "our DFT code", "values": {"formation energy": -0.318}, "volume_above_measured_percent": 5.3, "vCPU_hours": 0.24, "longest_run": "Our DFT code, PBE single point (18 atoms, 96 k-points): 27 s on 4 vCPUs (Intel Xeon)"}, {"method": "PBEsol", "program": "our DFT code", "values": {"formation energy": -0.314}, "volume_above_measured_percent": -2.9, "vCPU_hours": 0.36, "longest_run": "Our DFT code, PBEsol single point with band energies (18 atoms, 135 k-points, bands at 10 k-points): 29 s on 4 vCPUs (Intel Xeon)"}, {"method": "PBEsol", "program": "VASP 6.6.1", "values": {"formation energy": -0.313}, "volume_above_measured_percent": -3.0}, {"method": "revPBE", "program": "our DFT code", "values": {"formation energy": -0.293}, "volume_above_measured_percent": 10.5, "vCPU_hours": 0.23, "longest_run": "Our DFT code, revPBE single point (18 atoms, 96 k-points): 30 s on 4 vCPUs (Intel Xeon)"}, {"method": "RPBE", "program": "our DFT code", "values": {"formation energy": -0.297}, "volume_above_measured_percent": 12.6, "vCPU_hours": 0.24, "longest_run": "Our DFT code, RPBE single point (18 atoms, 96 k-points): 29 s on 4 vCPUs (Intel Xeon)"}], "GGAs with dispersion forces": [{"method": "BEEF-vdW", "program": "VASP 6.6.1", "values": {"formation energy": -0.351}, "volume_above_measured_percent": 8.3}, {"method": "optB86b-vdW", "program": "VASP 6.6.1", "values": {"formation energy": -0.351}, "volume_above_measured_percent": 0.0}, {"method": "optB88-vdW", "program": "VASP 6.6.1", "values": {"formation energy": -0.376}, "volume_above_measured_percent": 3.0}, {"method": "PBE+D3", "program": "our DFT code", "caution": "Some of these results are doubtful; see the notes after them.", "values": {"formation energy": -0.323}, "volume_above_measured_percent": 4.7, "vCPU_hours": 0.23, "longest_run": "Our DFT code, PBE+D3 single point (18 atoms, 96 k-points): 25 s on 4 vCPUs (Intel Xeon)", "notes_on_the_results": {"notes": ["D3's coefficients change steeply with this crystal's size, which may have given it a false cell, energy, modulus or magnetic order."]}}, {"method": "rev-vdW-DF2", "program": "VASP 6.6.1", "values": {"formation energy": -0.355}, "volume_above_measured_percent": 0.9}, {"method": "revPBE+D3", "program": "our DFT code", "caution": "Some of these results are doubtful; see the notes after them.", "values": {"formation energy": -0.32}, "volume_above_measured_percent": 5.1, "vCPU_hours": 0.24, "longest_run": "Our DFT code, revPBE+D3 single point (18 atoms, 96 k-points): 27 s on 4 vCPUs (Intel Xeon)", "notes_on_the_results": {"notes": ["D3's coefficients change steeply with this crystal's size, which may have given it a false cell, energy, modulus or magnetic order."]}}, {"method": "rVV10", "program": "VASP 6.6.1", "values": {"formation energy": -0.346}, "volume_above_measured_percent": 4.4}, {"method": "vdW-DF-cx", "program": "VASP 6.6.1", "values": {"formation energy": -0.337}, "volume_above_measured_percent": -2.2}, {"method": "vdW-DF2", "program": "VASP 6.6.1", "caution": "Some of these results are doubtful; see the notes after them.", "values": {"formation energy": -0.433}, "volume_above_measured_percent": 20.4, "notes_on_the_results": {"notes": ["Its relaxation moved far from the starting structure, so its bonding may differ from the real crystal's."]}}, {"method": "vdW-DF3-opt2", "program": "VASP 6.6.1", "values": {"formation energy": -0.353}, "volume_above_measured_percent": 0.1}], "meta-GGAs": [{"method": "LAK", "program": "VASP 6.6.1", "values": {"formation energy": -0.485}, "volume_above_measured_percent": 9.8}, {"method": "MS2", "program": "VASP 6.6.1", "values": {"formation energy": -0.29}, "volume_above_measured_percent": -0.6}, {"method": "OFR2", "program": "VASP 6.6.1", "notes": ["In our tests this functional took one or more elements, which it isn't run on, to energies that seem too low by over 0.1 eV per atom. A compound could do the same."], "values": {"formation energy": -0.36}, "volume_above_measured_percent": -1.5}, {"method": "r²SCAN", "program": "our DFT code", "values": {"formation energy": -0.413, "cohesive energy": 3.42}, "volume_above_measured_percent": 1.9, "vCPU_hours": 0.51, "longest_run": "Our DFT code, r²SCAN relaxation (18 atoms, 72 k-points, 8 steps): 2.5 min on 4 vCPUs (AMD EPYC 7R43)"}, {"method": "r²SCAN", "program": "VASP 6.6.1", "values": {"formation energy": -0.416, "cohesive energy": 3.4}, "volume_above_measured_percent": 1.7}, {"method": "r²SCAN", "program": "ABINIT 10.8.3", "values": {"formation energy": -0.418}, "volume_above_measured_percent": 2.1}, {"method": "r²SCAN+D3", "program": "our DFT code", "values": {"formation energy": -0.406}, "volume_above_measured_percent": -0.7, "vCPU_hours": 0.26, "longest_run": "Our DFT code, r²SCAN+D3 single point (18 atoms, 24 k-points, spin-polarised): 27 s on 4 vCPUs (Intel Xeon)"}, {"method": "r²SCAN+D4", "program": "our DFT code", "values": {"formation energy": -0.422}, "volume_above_measured_percent": 0.2, "vCPU_hours": 0.27, "longest_run": "Our DFT code, r²SCAN+D4 single point (18 atoms, 24 k-points, spin-polarised): 30 s on 4 vCPUs (Intel Xeon)"}, {"method": "r²SCAN+rVV10", "program": "our DFT code", "values": {"formation energy": -0.413, "cohesive energy": 3.61}, "volume_above_measured_percent": -0.9, "vCPU_hours": 0.34, "longest_run": "Our DFT code, r²SCAN+rVV10 single point (18 atoms, 24 k-points, spin-polarised): 28 s on 4 vCPUs (Intel Xeon)"}, {"method": "SCAN", "program": "VASP 6.6.1", "values": {"formation energy": -0.375}, "volume_above_measured_percent": 1.0}, {"method": "r²SCAN+rVV10, corrected for spin–orbit coupling", "program": "our DFT code", "structure_from": "r²SCAN+rVV10", "spin_orbit_shift_from": {"formation energy": "r²SCAN+rVV10+SOC in our DFT code"}, "values": {"formation energy": -0.377}, "vCPU_hours": 0.17, "longest_run": "Our DFT code, r²SCAN+rVV10+SOC single point with band energies (18 atoms, 45 k-points, bands at 11 k-points): 21 s on 16 vCPUs (AMD EPYC)"}, {"method": "r²SCAN, corrected for spin–orbit coupling", "program": "our DFT code", "structure_from": "r²SCAN", "spin_orbit_shift_from": {"formation energy": "r²SCAN+SOC in our DFT code"}, "values": {"formation energy": -0.377}, "vCPU_hours": 0.26, "longest_run": "Our DFT code, r²SCAN+SOC single point with band energies (18 atoms, 45 k-points, bands at 11 k-points): 40 s on 16 vCPUs (Intel Xeon)"}], "hybrid functionals": [{"method": "B3LYP", "program": "our DFT code", "values": {"formation energy": -0.434}, "volume_above_measured_percent": 12.3, "vCPU_hours": 3.0, "longest_run": "Our DFT code, B3LYP single point (18 atoms, 24 k-points, spin-polarised): 2.6 min on 16 vCPUs (AMD EPYC)"}, {"method": "HSE06", "program": "our DFT code", "values": {"formation energy": -0.408}, "volume_above_measured_percent": 3.9, "vCPU_hours": 3.3, "longest_run": "Our DFT code, HSE06 single point (18 atoms, 24 k-points, spin-polarised): 4.8 min on 16 vCPUs (AMD EPYC)"}, {"method": "HSE06+D3", "program": "our DFT code", "values": {"formation energy": -0.399}, "volume_above_measured_percent": -3.9, "vCPU_hours": 2.5, "longest_run": "Our DFT code, HSE06+D3 single point (18 atoms, 24 k-points, spin-polarised): 3.4 min on 16 vCPUs (AMD EPYC)"}, {"method": "HSEsol", "program": "our DFT code", "values": {"formation energy": -0.401}, "volume_above_measured_percent": -1.8, "vCPU_hours": 6.8, "longest_run": "Our DFT code, HSEsol single point (18 atoms, 24 k-points, spin-polarised): 6.0 min on 16 vCPUs (Intel Xeon)"}, {"method": "PBE0", "program": "our DFT code", "values": {"formation energy": -0.422}, "volume_above_measured_percent": 3.6, "vCPU_hours": 4.4, "longest_run": "Our DFT code, PBE0 single point (18 atoms, 24 k-points, spin-polarised): 6.0 min on 16 vCPUs (Intel Xeon)"}, {"method": "r²SCAN0", "program": "our DFT code", "values": {"formation energy": -0.492}, "volume_above_measured_percent": 2.1, "vCPU_hours": 3.3, "longest_run": "Our DFT code, r²SCAN0 single point (18 atoms, 24 k-points, spin-polarised): 4.5 min on 16 vCPUs (AMD EPYC)"}, {"method": "r²SCANh", "program": "our DFT code", "values": {"formation energy": -0.445}, "volume_above_measured_percent": 1.9, "vCPU_hours": 3.0, "longest_run": "Our DFT code, r²SCANh single point (18 atoms, 24 k-points, spin-polarised): 2.8 min on 16 vCPUs (AMD EPYC)"}, {"method": "HSE06, corrected for spin–orbit coupling", "program": "our DFT code", "structure_from": "HSE06", "spin_orbit_shift_from": {"formation energy": "r²SCAN+SOC in our DFT code"}, "values": {"formation energy": -0.372}, "vCPU_hours": 1.1, "H100_GPU_hours": 0.00099, "longest_run": "Our DFT code, HSE06+SOC single point with band energies (18 atoms, 12 k-points, bands at 2 k-points): 1.8 min on 32 vCPUs (AMD EPYC)"}]}, "without_a_value": [{"methods": ["AM05 in VASP"], "why": "It ran, and gave no value of this that we count. Its report says: Elemental S couldn't be calculated in AM05, so there is no formation energy."}, {"methods": ["revTPSS in VASP"], "why": "Our set-up doesn't run it."}, {"methods": ["r²SCAN-L in VASP"], "why": "Our set-up doesn't run it."}]}